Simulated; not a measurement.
{"formula": "BaSr5Ca6", "space_group": "Immm", "property": "Bader charges", "method": {"name": "r²SCAN, with Bader's analysis of the density", "program": "our DFT code", "known_error": "In our tests on over 100 crystals, our DFT code's and VASP's mean charges of an element differed by 0.01 e in the median, and by about 0.3 e at most, in perchlorates, where our DFT code's match a calculation with all the electrons."}, "notes": ["Sites are numbered by element in the order of the structure's list, and are given only where an element's atoms differ by 0.05 e or more.", "A Bader charge is not an oxidation state: in a salt it's usually smaller, and in an alloy it also counts how the atoms share the space.", "Our own script averages the atoms' charges, and gives any maximum of the density on a bond between two like atoms of a non-metal or metalloid to those atoms.", "Electrons between the atoms, as in an electride, count as an atom's unless the density has a maximum there."], "caution": "The crystal's structure or ground state is in some doubt; see the notes after the results.", "structure": {"cell": {"a": 5.877, "b": 11.647, "c": 17.67}, "sites": [["Ba", "2a", 0, 0, 0], ["Sr", "2d", 0.5, 0, 0.5], ["Sr", "4i", 0, 0, 0.3326], ["Sr", "4j", 0.5, 0, 0.1677], ["Ca", "4h", 0, 0.2453, 0.5], ["Ca", "8l", 0, 0.2524, 0.1678]], "relaxed_in": "r²SCAN", "starting_structure": "a calculated one from the Alexandria database"}, "values": {"mean_charges_e": {"Ba": 0.57, "Sr": 0.77, "Ca": -0.74}, "charges_of_unlike_sites_e": {"Sr1": 0.82, "Sr2": 0.78, "Sr3": 0.73, "Ca1": -0.69, "Ca2": -0.76}, "mean_basin_volumes_Å3": {"Ba": 45.4, "Sr": 36.0, "Ca": 63.2}}, "ground_state": {"method": "r²SCAN", "program": "our DFT code", "energy_above_hull_meV_per_atom": 33, "magnetic_order": "ferromagnetic", "kind_of_order_is_decided_in_this_method": false}, "notes_on_the_results": {"notes": ["The remaining notes are on the crystal's structure and ground state.", "The magnetic order is undecided, since the lowest states are too close to rank with confidence. DFT often gives a metal weak moments that the real one lacks, so this one's may not be real."]}, "run_times": {"this_property": ["Our DFT code, r²SCAN single point with Bader charges (12 atoms, 144 k-points, spin-polarised): 65 s on 16 vCPUs (AMD EPYC)."]}}